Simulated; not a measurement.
{"formula": "Mo5MnRh6", "space_group": "Cmmm", "property": "Bader charges", "method": {"name": "r²SCAN, with Bader's analysis of the density", "program": "our DFT code", "known_error": "In our tests on over 100 crystals, our DFT code's and VASP's mean charges of an element differed by 0.01 e in the median, and by about 0.3 e at most, in perchlorates, where our DFT code's match a calculation with all the electrons."}, "notes": ["A Bader charge is not an oxidation state: in a salt it's usually smaller, and in an alloy it also counts how the atoms share the space.", "Our own script averages the atoms' charges, and gives any maximum of the density on a bond between two like atoms of a non-metal or metalloid to those atoms.", "Electrons between the atoms, as in an electride, count as an atom's unless the density has a maximum there.", "The remaining notes are on the crystal's structure and ground state.", "r²SCAN can give a metal moments that are too large, or that the real one lacks, and can choose the wrong order."], "values": {"mean_charges_e": {"Mo": 0.68, "Mn": 0.68, "Rh": -0.68}, "mean_basin_volumes_Å3": {"Mo": 13.5, "Mn": 10.7, "Rh": 15.8}}, "structure": {"cell": {"a": 3.875, "b": 11.578, "c": 7.697}, "sites": [["Mo", "2a", 0, 0, 0], ["Mo", "4i", 0, 0.3319, 0], ["Mo", "4j", 0, 0.33, 0.5], ["Mn", "2d", 0, 0, 0.5], ["Rh", "4l", 0, 0.5, 0.2521], ["Rh", "8n", 0, 0.167, 0.2492]], "relaxed_in": "r²SCAN", "starting_structure": "a calculated one from the Alexandria database"}, "ground_state": {"method": "r²SCAN", "program": "our DFT code", "energy_above_hull_meV_per_atom": 41, "magnetic_order": "antiferromagnetic"}, "run_times": {"this_property": ["Our DFT code, r²SCAN single point with Bader charges (24 atoms, 270 k-points, spin-polarised): 86 s on 16 vCPUs (AMD EPYC)."]}}